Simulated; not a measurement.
{"formula": "HfIr2Si2", "space_group": "P4/nmm", "property": "relaxed structure and formation energy", "method": {"name": "r²SCAN", "program": "our DFT code", "known_error": "On alloys and other crystals with few anions or none in our tests, it missed measured formation enthalpies by 0.05 eV per atom and volumes by 1.5% on average. Its competing phases and elements may have used any of our builds. Put on one zero, their energies agreed within 0.13 meV per atom in nine of ten, but about one magnetic run in fifty ended in another state."}, "notes": ["A learned potential took the relaxation's first steps, and DFT finished it. No distortion of lower symmetry was looked for, except any that an order of spins or orbitals brings, so the crystal may be unstable against one.", "The values with spin–orbit coupling rest on a further run, with no atom moved. All the others leave it out. In our tests on six compounds, our DFT code and VASP differed by 0.01 eV per atom on average in the coupling's effect on the formation energy.", "The hull is built from a list of measured and predicted phases of these elements, in the same method. Most of those were relaxed by a learned potential and then loosely by DFT, which in a few left the potential's cell as it was.", "In our tests the cohesive energies of 22 transition metals missed by 0.4 eV per atom on average, and a compound carries its elements' errors in proportion.", "The states at the Fermi level are averaged over about 0.1 eV.", "A label such as Ir1 counts that element's sites, in the structure's order.", "The formation energy is relative to hcp Hf, fcc Ir and diamond Si."], "values": {"formation_energy_eV_per_atom": -0.919, "energy_above_hull_meV_per_atom": 71, "cohesive_energy_eV_per_atom": 6.91, "band_gap_eV": 0.0, "states_at_fermi_level_per_eV_per_atom": 0.46, "unenhanced_sommerfeld_coefficient_mJ_per_K2_per_mol_of_atoms": 1.09, "density_g_per_cm3": 13.2, "volume_Å3_per_atom": 15.58, "magnetic_order": "none", "formation_energy_with_spin_orbit_eV_per_atom": -0.908, "band_gap_with_spin_orbit_eV": 0.0, "states_at_fermi_level_with_spin_orbit_per_eV_per_atom": 0.45, "dimensions_of_bonding": 3, "is_polar": false, "nearest_neighbours_Å": {"Ir–Si": 2.29, "Hf–Si": 2.97}, "neighbours": {"Hf": "8 Si (4 at 2.97 and 4 at 3.28 Å) and 8 Ir at 3.08 Å", "Ir1": "4 Si at 2.40 Å, 4 Ir at 2.80 Å and 4 Hf at 3.08 Å [distorted cuboctahedron]", "Ir2": "5 Si (1 at 2.29 and 4 at 2.38 Å) and 4 Hf at 3.08 Å", "Si1": "4 Ir at 2.38 Å, 4 Si at 2.80 Å and 4 Hf at 3.28 Å", "Si2": "5 Ir (1 at 2.29 and 4 at 2.40 Å) and 4 Hf at 2.97 Å"}, "shortest_distances_of_other_pairs_Å": {"Hf–Hf": 3.96}, "lowest_mixture_of_other_formulas": [{"formula": "Hf4Ir7Si6", "space_group": "Im-3m", "share_of_atoms": 0.486, "formation_energy_eV_per_atom": -1.044, "structure_is_from": "Alexandria"}, {"formula": "Ir4Si5", "space_group": "P2_1/m", "share_of_atoms": 0.257, "formation_energy_eV_per_atom": -0.716, "structure_is_from": "the Materials Project"}, {"formula": "HfIrSi", "space_group": "Pnma", "share_of_atoms": 0.257, "formation_energy_eV_per_atom": -1.16, "structure_is_by_analogy": true}], "energy_above_that_mixture_meV_per_atom": 71}, "structure": {"origin_choice": 2, "cell": {"a": 3.957, "c": 9.949}, "sites": [["Hf", "2c", 0.25, 0.25, 0.2369], ["Ir", "2a", 0.75, 0.25, 0], ["Ir", "2c", 0.25, 0.25, 0.6332], ["Si", "2b", 0.75, 0.25, 0.5], ["Si", "2c", 0.25, 0.25, 0.8636]], "relaxed_in": "r²SCAN", "before_relaxation": {"source": "a calculated one from the Alexandria database", "space_group": "P4/nmm", "origin_choice": 2, "cell": {"a": 3.991, "c": 9.944}, "sites": [["Hf", "2c", 0.25, 0.25, 0.241], ["Ir", "2a", 0.75, 0.25, 0], ["Ir", "2c", 0.25, 0.25, 0.6324], ["Si", "2b", 0.75, 0.25, 0.5], ["Si", "2c", 0.25, 0.25, 0.8638]]}}, "notes_on_the_results": {"notes": ["Another structure of this formula, one built by analogy with a form of HfCo₂Si₂, in space group I4/mmm, lies 12 meV per atom above the crystal.", "No lower state came from starting with parallel or opposed spins."]}, "run_times": {"relaxation_and_ground_state": ["The learned potential PET-MAD, first guess at the structure, which DFT may not use (10 atoms): 21 s on 4 vCPUs (Intel Xeon).", "Our DFT code, r²SCAN single point, 11 runs: from 9 s (10 atoms, 196 k-points, light settings) to 37 s (20 atoms, 98 k-points, spin-polarised, light settings) on 4 vCPUs, summing to 3.1 min.", "Our DFT code, r²SCAN single point, 2 runs (20 atoms, spin-polarised, light settings): 15 s (100 k-points) and 21 s (128 k-points) on 16 vCPUs (AMD EPYC).", "Our DFT code, r²SCAN relaxation (10 atoms, 256 k-points, 7 steps): 24 s on 4 vCPUs (Intel Xeon).", "Our DFT code, r²SCAN single point with band energies (10 atoms, 294 k-points, bands at 149 k-points): 12 s on 16 vCPUs (AMD EPYC).", "Our DFT code, r²SCAN single point with density of states (10 atoms, 128 k-points, 1,024-point k-mesh for the density of states): 20 s on 4 vCPUs (Intel Xeon).", "Our DFT code, r²SCAN+SOC single point with density of states (10 atoms, 128 k-points, 1,024-point k-mesh for the density of states): 18 s on 16 vCPUs (AMD EPYC).", "Together these used 34 vCPU-minutes."]}}